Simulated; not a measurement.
{"formula": "CaGa4S7", "space_group": "Pmn2_1", "property": "refractive index and optical absorption", "method": {"name": "r²SCAN by independent particles, moved to HSE06's gap, without excitons, local fields, phonons or spin–orbit coupling", "program": "dft", "known_error": "In our tests on 54 crystals with direct gaps over 1.2 eV, it missed the refractive index measured below the gap by 3% on average, while Abbe numbers were about a quarter too high, and absorption near the edge was often only half the measured."}, "notes": ["The onsets share the error of HSE06's gap. In our tests on 150 semiconductors to which it gave 1 to 4 eV, HSE06 missed the measured gap by 0.3 eV on average, and was up to about 1 eV too narrow in ionic ones.", "The remaining notes are on the crystal's structure and ground state.", "The gap in r²SCAN is typically 20 to 30% too narrow, by our tests."], "structure": {"cell": {"a": 15.043, "b": 6.261, "c": 6.08}, "sites": [["Ca", "2a", 0, 0.0802, 0], ["Ga", "4b", 0.1209, 0.6512, 0.2265], ["Ga", "4b", 0.2491, 0.8336, 0.7377], ["S", "2a", 0, 0.8192, 0.3668], ["S", "4b", 0.1158, 0.7246, 0.86], ["S", "4b", 0.1168, 0.303, 0.3202], ["S", "4b", 0.249, 0.8128, 0.3539]], "relaxed_in": "r²SCAN", "starting_structure": "a calculated one from the Alexandria database"}, "values": {"refractive_index_at_long_wavelengths": 2.23, "electronic_permittivity": 4.97, "refractive_index_at_589_nm": 2.32, "refractive_index_at_589_nm_by_polarisation": {"along a": 2.37, "along b": 2.3, "along c": 2.3}, "birefringence_at_long_wavelengths": 0.059, "birefringence_at_589_nm": 0.068, "abbe_number": 18, "onset_of_direct_absorption_at_1_per_μm_eV": 4.03, "onset_above_band_gap_eV": 0.24, "onset_of_direct_absorption_at_10_per_μm_eV": 4.46, "direct_absorption_at_589_nm_per_μm": 0, "efficiency_of_an_ideal_solar_cell_0.5_μm_thick_by_direct_absorption_percent": 0.1}, "ground_state": {"method": "r²SCAN", "program": "dft", "energy_above_hull_meV_per_atom": 50, "magnetic_order": "none"}, "notes_on_the_results": {"notes": ["Every transition is moved up by 0.61 eV, which makes the least direct gap 3.80 eV, as in HSE06. That is also its band gap, to within 0.02 eV.", "The transition across r²SCAN's least direct gap, at Γ, is allowed: its Kane energy 2|p|²/m is 1.05 eV, as a mean over polarisations (0.00 along a, 0.00 along b and 3.1 along c).", "Some polarisation reaches 1 per μm at 3.84 eV, and at 4.07 eV all of them do, a spread of 0.23 eV. By axis, it is first reached at 4.04 eV along a, 4.07 eV along b and 3.84 eV along c.", "Up to 11 eV, the mean ε₂, smoothed by 0.1 eV, has a peak of 8.7 at 7.5 eV."]}, "run_times": {"this_property": ["HSE06 single point with band energies (24 atoms, 12 k-points, bands at 6 k-points): 32 s on 16 vCPUs (AMD EPYC).", "r²SCAN single point with independent-particle optics (24 atoms, 32 k-points, 16-point k-mesh for the optics, 219 bands, k·p interpolation between the k-points): 94 s on 4 vCPUs (AMD EPYC).", "r²SCAN single point with independent-particle optics (24 atoms, 32 k-points, 1 k-point for the optics, 57 empty bands): 54 s on 4 vCPUs (AMD EPYC).", "Together these used 18 vCPU-minutes."]}}